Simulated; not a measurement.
{"material": "amorphous SiO₂/largely crystalline HfO₂ with an oxide layer of 75% Na and 25% Ga", "family": "dipole layers between amorphous silica and largely crystalline hafnia", "design": {"dopant": "Ga", "codopant": "Na", "share": 75}, "added_cations_1e14_per_cm2": {"Ga": 1.81, "Na": 5.44}, "method": "Learned potentials made this structure. NEP89 quenched the two films, and PET-MAD relaxed them, and then, with every mass set to 25 u, melted the middle of the stack at 5000 K, held it at 3200 K for 4.5 ps, cooled it to 1400 K in 9 ps and then to 100 K, and relaxed it. r²SCAN at 500 eV (PAW, Γ point, dipole correction) then relaxed it for up to 12 steps, towards 0.12 eV/Å. Atoms tagged 0 stayed where the potentials put them, and those tagged 2 moved as one body. The undoped stacks' and crystalline oxides' values were calculated beforehand in the DFT code, with the same PAW files. A threshold shift is the vacuum step of a blank, which is the same stack with a layer of HfO₂, less this stack's.", "check_against_measurements": "This method missed its check: for six elements, differences between mean shifts were 0.32 V off, where 0.25 was allowed and predicting no change gives 0.44. That supports a large change's direction, and not its size. The other quantities are unchecked. No measured shift was compared for Ga. No measured shift was compared for Na.", "limits": "There is no silicon channel, gate metal or fixed charge, and the layer was put at the interface by hand. The potentials have no explicit long-range electrostatics. PET-MAD's energies favour large dipoles more than r²SCAN's do, so it probably exaggerates differences between layers. The slab's free faces can set its gap. The melt's height is fixed by an assumed volume for each oxide, which the added thickness mostly repeats.", "note": "This is one small glass. Its step scatters from glass to glass by 0.6 to 1.2 V, depending on the layer, so only the mean of many is a prediction. A state's shares are as the DFT code divides it among the atoms, and another division would give other shares.", "zero_of_the_shifts": "The blank only adds HfO₂ to HfO₂, which should shift nothing, yet its vacuum step lies 0.26 ± 0.05 V from that of the stack with no layer, for an unknown cause. So the zero of these shifts is unsure by about that much, and those from the blank were mostly more negative than the measured ones.", "threshold_shift_of_all_cells_V": {"mean": -1.174, "standard_error": 0.081, "cells": 125, "mean_from_the_stack_with_no_layer": -0.91}, "r2SCAN": {"vacuum_step_hafnia_less_silica_eV": -0.305, "slab_gap_eV": 3.919, "highest_filled_state_shares": {"O": 0.96, "Si": 0.0, "Hf": 0.04, "Ga": 0.0, "Na": 0.0}, "lowest_empty_state_shares": {"O": 0.53, "Si": 0.04, "Hf": 0.32, "Ga": 0.04, "Na": 0.07}, "threshold_shift_V": -2.081, "largest_force_left_eV_per_angstrom": 0.113, "dopants": {"Ga": {"effective_coordination_number": 4.0, "oxygen_bond_angstrom": 1.852, "share_of_its_oxygens_on_Si": 0.25, "share_of_its_oxygens_on_Hf": 0.75}, "Na": {"effective_coordination_number": 4.71, "oxygen_bond_angstrom": 2.411, "share_of_its_oxygens_on_Si": 0.7, "share_of_its_oxygens_on_Hf": 0.59}}, "Si_O_Si_bridges": 42, "oxygens_on_one_Si": 12, "O_O_bonds": 0}, "structure_from_the_learned_potentials": {"cell_angstrom": [10.5, 10.5, 28.0], "elements": "O Si Si Si O O O Si O O O Si Si O Si O Si Si Si O Si O O Si O O O Si Si O O O O O Si O O Si O O Si O O O O Si O O Si O O O O Si O Si O O O Si Si O O Si O O O O O O O O Hf O O Hf O O O O Hf O O Hf Hf O Hf O O O Hf O Hf O O O O O Hf O Hf O O O Hf O O Hf O O Hf Hf O O Hf O O O O Hf Hf O O O O Hf O Hf O O Hf O O O Hf O O O Hf O Hf O O Hf Ga Na Na O Na Na Na Ga O Na O O O O", "tags": "11100011111001000110111001011001110001011000001100101011000001110010000121212211121221122211111221212111221211112122221122111122221211222222112111111111111111", "positions_angstrom": [[2.541, 6.899, 14.493], [3.755, 5.946, 14.007], [6.687, 6.943, 8.972], [1.159, 3.825, 5.842], [6.919, 7.622, 5.858], [6.469, 1.469, 6.079], [9.923, 4.352, 9.824], [8.279, 4.284, 10.028], [1.719, 9.66, 10.287], [7.642, 0.843, 11.016], [3.269, 9.551, 16.365], [8.874, 3.632, 6.167], [10.361, 4.846, 8.343], [3.642, 0.856, 11.073], [3.841, 4.795, 5.646], [1.033, 4.197, 7.429], [7.846, 0.888, 6.756], [7.126, 1.456, 9.594], [4.434, 0.188, 9.785], [4.77, 3.497, 5.247], [8.06, 4.925, 12.95], [10.086, 0.635, 10.254], [0.798, 7.915, 12.148], [8.081, 8.376, 6.741], [1.217, 0.791, 8.079], [7.911, 4.072, 11.573], [1.856, 8.238, 7.259], [6.379, 7.183, 13.677], [0.653, 10.38, 9.318], [8.982, 2.022, 6.461], [10.392, 9.069, 8.711], [3.905, 5.595, 12.497], [5.787, 7.098, 10.319], [6.67, 5.788, 12.917], [2.26, 1.358, 6.976], [3.602, 4.779, 7.245], [3.718, 9.927, 8.469], [9.109, 0.227, 11.52], [2.317, 4.683, 5.053], [7.622, 2.985, 9.387], [3.297, 0.78, 12.704], [7.567, 8.204, 8.301], [1.594, 2.268, 5.827], [10.159, 4.002, 5.216], [4.715, 6.122, 5.324], [6.066, 3.047, 6.13], [2.666, 2.211, 13.168], [5.526, 1.321, 9.414], [0.318, 7.854, 7.735], [0.245, 6.421, 8.508], [2.205, 10.062, 12.812], [8.157, 9.908, 6.2], [4.491, 0.412, 13.763], [4.162, 3.597, 8.187], [9.588, 1.016, 12.834], [4.981, 8.192, 11.218], [7.372, 3.883, 5.606], [3.384, 2.216, 7.788], [7.768, 0.681, 8.342], [3.17, 9.232, 7.093], [5.41, 7.195, 6.334], [4.045, 3.951, 9.706], [7.701, 5.745, 9.486], [1.991, 8.881, 11.708], [5.585, 6.609, 7.849], [2.811, 0.039, 6.2], [3.387, 8.093, 11.377], [9.612, 7.793, 6.614], [8.996, 4.578, 7.49], [4.389, 8.449, 6.402], [5.712, 3.369, 7.702], [5.717, 8.266, 12.652], [4.257, 0.135, 22.518], [9.28, 5.951, 12.743], [5.729, 0.136, 21.133], [2.739, 7.336, 18.843], [2.964, 8.893, 22.89], [8.249, 7.135, 20.939], [9.101, 7.901, 17.81], [4.096, 0.901, 18.125], [4.458, 0.722, 15.834], [8.252, 3.636, 20.94], [6.872, 8.976, 19.34], [4.257, 3.636, 22.521], [6.841, 5.389, 21.424], [1.769, 9.09, 19.209], [9.713, 7.798, 13.496], [5.724, 7.137, 21.131], [0.158, 1.886, 22.941], [0.157, 8.887, 22.943], [5.743, 0.064, 18.747], [3.588, 4.598, 14.922], [1.172, 3.777, 18.484], [9.762, 3.774, 18.354], [1.79, 5.471, 19.295], [3.003, 0.137, 20.932], [5.405, 8.885, 22.946], [9.956, 9.406, 14.709], [9.509, 3.636, 22.521], [1.497, 4.462, 16.588], [1.59, 5.39, 21.419], [0.471, 10.496, 16.827], [5.121, 6.83, 14.705], [1.328, 7.438, 17.339], [1.594, 1.888, 21.418], [0.473, 7.139, 21.128], [10.439, 6.909, 15.229], [6.844, 1.886, 21.426], [6.824, 1.781, 19.169], [1.578, 1.893, 19.032], [4.77, 8.096, 16.686], [10.388, 8.532, 16.547], [5.729, 3.637, 21.134], [7.086, 5.306, 19.278], [1.593, 8.888, 21.416], [0.478, 0.138, 21.127], [0.155, 5.388, 22.944], [5.402, 5.387, 22.947], [7.713, 7.828, 14.24], [7.85, 3.532, 18.764], [9.507, 7.137, 22.52], [8.255, 0.13, 20.94], [2.669, 1.679, 16.192], [8.108, 1.248, 15.297], [4.39, 8.538, 18.614], [2.155, 0.202, 17.989], [3.001, 3.638, 20.937], [9.512, 0.134, 22.52], [8.215, 5.389, 22.894], [8.218, 1.888, 22.895], [9.917, 0.942, 14.79], [2.961, 5.392, 22.89], [3.605, 6.483, 17.155], [8.055, 3.975, 14.225], [6.842, 8.887, 21.424], [2.997, 7.146, 20.934], [0.476, 3.639, 21.128], [2.965, 1.889, 22.889], [4.254, 7.138, 22.519], [5.405, 1.886, 22.946], [2.224, 3.093, 14.974], [5.882, 10.014, 16.772], [8.215, 8.886, 22.897], [7.551, 7.242, 18.705], [1.868, 6.244, 16.042], [5.422, 4.888, 11.12], [9.573, 4.666, 15.866], [0.301, 2.719, 14.906], [5.275, 4.837, 16.624], [2.773, 3.882, 11.441], [9.673, 7.408, 10.482], [7.187, 2.814, 15.396], [5.361, 9.55, 10.458], [6.755, 10.315, 13.246], [6.412, 7.072, 17.151], [5.442, 2.41, 15.581], [7.415, 3.834, 16.899], [8.928, 9.162, 11.894]]}, "structure_after_r2SCAN": {"cell_angstrom": [10.5, 10.5, 28.0], "elements": "O Si Si Si O O O Si O O O Si Si O Si O Si Si Si O Si O O Si O O O Si Si O O O O O Si O O Si O O Si O O O O Si O O Si O O O O Si O Si O O O Si Si O O Si O O O O O O O O Hf O O Hf O O O O Hf O O Hf Hf O Hf O O O Hf O Hf O O O O O Hf O Hf O O O Hf O O Hf O O Hf Hf O O Hf O O O O Hf Hf O O O O Hf O Hf O O Hf O O O Hf O O O Hf O Hf O O Hf Ga Na Na O Na Na Na Ga O Na O O O O", "tags": "11100011111001000110111001011001110001011000001100101011000001110010000121212211121221122211111221212111221211112122221122111122221211222222112111111111111111", "positions_angstrom": [[2.607, 7.136, 14.391], [3.828, 6.203, 13.901], [6.686, 6.95, 8.97], [1.159, 3.825, 5.842], [6.919, 7.622, 5.858], [6.469, 1.469, 6.079], [9.936, 4.348, 9.819], [8.291, 4.31, 10.02], [1.699, 9.758, 10.293], [7.629, 0.916, 11.009], [3.389, 9.85, 16.253], [8.874, 3.632, 6.167], [10.361, 4.846, 8.343], [3.694, 0.885, 11.019], [3.841, 4.795, 5.646], [1.033, 4.197, 7.429], [7.846, 0.888, 6.756], [7.124, 1.489, 9.574], [4.472, 0.205, 9.743], [4.77, 3.497, 5.247], [8.152, 5.093, 12.883], [10.068, 0.731, 10.204], [0.864, 8.047, 12.161], [8.081, 8.376, 6.741], [1.217, 0.791, 8.079], [7.935, 4.152, 11.57], [1.856, 8.238, 7.259], [6.455, 7.324, 13.621], [0.622, 10.412, 9.311], [8.982, 2.022, 6.461], [10.392, 9.069, 8.711], [3.997, 5.895, 12.377], [5.782, 7.108, 10.307], [6.73, 5.901, 12.907], [2.26, 1.358, 6.976], [3.602, 4.779, 7.245], [3.718, 9.927, 8.469], [9.125, 0.365, 11.506], [2.317, 4.683, 5.053], [7.63, 3.016, 9.379], [3.36, 0.934, 12.639], [7.567, 8.204, 8.301], [1.594, 2.268, 5.827], [10.159, 4.002, 5.216], [4.715, 6.122, 5.324], [6.066, 3.047, 6.13], [2.776, 2.4, 13.065], [5.533, 1.36, 9.359], [0.318, 7.854, 7.735], [0.245, 6.421, 8.508], [2.228, 10.252, 12.805], [8.157, 9.908, 6.2], [4.58, 0.58, 13.664], [4.162, 3.597, 8.187], [9.559, 1.198, 12.805], [5.022, 8.255, 11.179], [7.372, 3.883, 5.606], [3.384, 2.216, 7.788], [7.768, 0.681, 8.342], [3.17, 9.232, 7.093], [5.41, 7.195, 6.334], [4.05, 3.968, 9.704], [7.712, 5.761, 9.467], [2.03, 9.04, 11.725], [5.585, 6.609, 7.849], [2.811, 0.039, 6.2], [3.434, 8.293, 11.374], [9.612, 7.793, 6.614], [8.996, 4.578, 7.49], [4.389, 8.449, 6.402], [5.712, 3.369, 7.702], [5.819, 8.394, 12.572], [4.377, 0.54, 22.384], [9.32, 6.155, 12.586], [5.85, 0.541, 20.999], [2.851, 7.706, 18.725], [3.085, 9.298, 22.756], [8.37, 7.539, 20.805], [9.257, 8.245, 17.743], [4.216, 1.227, 18.002], [4.58, 1.005, 15.71], [8.373, 4.04, 20.806], [6.998, 9.372, 19.204], [4.377, 4.04, 22.387], [6.962, 5.793, 21.291], [1.878, 9.465, 19.057], [9.762, 7.978, 13.47], [5.845, 7.542, 20.997], [0.278, 2.29, 22.807], [0.278, 9.292, 22.81], [5.895, 0.459, 18.626], [3.683, 4.835, 14.775], [1.256, 4.148, 18.41], [9.851, 4.164, 18.205], [1.882, 5.856, 19.173], [3.124, 0.541, 20.798], [5.525, 9.289, 22.812], [9.97, 9.635, 14.621], [9.629, 4.04, 22.387], [1.63, 4.729, 16.498], [1.711, 5.795, 21.285], [0.596, 10.82, 16.639], [5.182, 7.043, 14.638], [1.464, 7.748, 17.21], [1.715, 2.292, 21.284], [0.593, 7.544, 20.994], [10.512, 7.149, 15.173], [6.965, 2.29, 21.292], [6.933, 2.182, 19.042], [1.678, 2.259, 18.902], [4.904, 8.427, 16.598], [10.517, 8.827, 16.441], [5.849, 4.042, 21.0], [7.196, 5.706, 19.155], [1.714, 9.293, 21.282], [0.598, 0.542, 20.993], [0.276, 5.792, 22.81], [5.523, 5.792, 22.813], [7.773, 7.982, 14.192], [7.944, 3.934, 18.645], [9.627, 7.541, 22.387], [8.375, 0.534, 20.806], [2.793, 1.956, 16.072], [8.306, 1.566, 15.445], [4.523, 8.86, 18.506], [2.268, 0.58, 17.853], [3.122, 4.043, 20.803], [9.632, 0.538, 22.386], [8.336, 5.793, 22.76], [8.338, 2.293, 22.762], [10.032, 1.181, 14.765], [3.082, 5.797, 22.756], [3.738, 6.795, 17.066], [8.257, 4.191, 14.182], [6.963, 9.291, 21.29], [3.118, 7.55, 20.801], [0.597, 4.043, 20.994], [3.086, 2.294, 22.755], [4.374, 7.543, 22.385], [5.526, 2.29, 22.813], [2.318, 3.339, 14.852], [6.008, 10.35, 16.651], [8.336, 9.29, 22.763], [7.668, 7.63, 18.589], [2.036, 6.507, 15.99], [5.468, 4.873, 11.144], [9.719, 4.947, 15.796], [0.418, 2.97, 14.764], [5.387, 5.201, 16.475], [2.716, 4.193, 11.384], [9.706, 7.488, 10.518], [7.324, 3.093, 15.353], [5.44, 9.569, 10.351], [6.835, 10.419, 13.176], [6.567, 7.441, 17.013], [5.58, 2.667, 15.378], [7.446, 4.21, 16.798], [8.981, 9.299, 11.867]]}, "run_times": ["melt and quench of 2 cells with the learned potential PET-MAD, 64 runs (158 atoms): 2,685 to 6,241 s each on 4 vCPUs (AMD EPYC, Intel Xeon).", "r²SCAN relaxation, 125 runs (158 atoms): 138 to 780 s each on 16 vCPUs (AMD EPYC, Intel Xeon).", "HSE06 single point, 4 runs (158 atoms): 514 to 1,085 s each on 16 vCPUs (AMD EPYC, Intel Xeon)."]}